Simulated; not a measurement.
{"formula": "KMnPO4·H2O", "space_group": "Pmn2_1", "property": "lattice thermal conductivity", "of": {"temperature_K": 300}, "method": {"name": "harmonic phonons by finite displacements in r²SCAN+U", "program": "Our DFT code for the forces and phonopy 4.13 for the interpolation, with our own scripts for the force constants and sums", "known_error": "In our tests of r²SCAN, 11 of 136 crystals with a measured structure had an imaginary mode, and in 7 crystals whose lowest mode was at 20i to 73i cm⁻¹, VASP's lay within 9 cm⁻¹ of it."}, "notes": ["Wavevectors q are in the reciprocal axes of the conventional cell.", "The remaining notes are on the crystal's structure and ground state.", "In our tests on oxides of divalent Mn or Ni, the gap in r²SCAN with a U was mostly too narrow, by up to 1.8 eV.", "r²SCAN+U can choose the wrong magnetic order, or give one to a crystal that really has none."], "structure": {"cell": {"a": 5.687, "b": 8.326, "c": 4.864}, "sites": [["K", "2a", 0, 0.0398, 0], ["Mn", "2a", 0, 0.481, 0.111], ["H", "4b", 0.1363, 0.2977, 0.5564], ["P", "2a", 0, 0.7202, 0.546], ["O", "2a", 0, 0.2853, 0.4362], ["O", "2a", 0, 0.6845, 0.8547], ["O", "2a", 0, 0.8998, 0.4934], ["O", "4b", 0.2175, 0.6378, 0.4055]], "relaxed_in": "r²SCAN+U (U = 1.7 eV on Mn)", "starting_structure": "a calculated one from the Materials Project"}, "values": {"conductivity_W_per_m_K": null}, "ground_state": {"method": "r²SCAN+U", "program": "our DFT code", "energy_above_hull_meV_per_atom": 0, "magnetic_order": "antiferromagnetic"}, "notes_on_the_results": {"notes": ["No conductivity was calculated, since the Boltzmann equation needs every phonon to be real.", "There are imaginary modes at 2 of the 8 wavevectors that were calculated. The lowest calculated mode is 76i cm⁻¹ at q = (0, 1/2, 1/2). It has 60% of its kinetic energy on O, 16% on H and 11% on P. H moves furthest. So the crystal would distort at 0 K, unless zero-point motion prevents it. Heat can make such a structure stable, which harmonic phonons can't show."]}, "run_times": {"this_property": ["Our DFT code, r²SCAN+U single point, 151 runs (spin-polarised): from 12 s (20 atoms, 64 k-points) to 41 s (40 atoms, 32 k-points) on 16 vCPUs (AMD EPYC), summing to 63 min.", "Our DFT code, PBEsol+U single point (20 atoms, 36 k-points, spin-polarised): 17 s on 4 vCPUs (AMD EPYC).", "Our DFT code, PBEsol+U single point (20 atoms, 180 k-points, spin-polarised): 17 s on 16 vCPUs (AMD EPYC).", "Our DFT code, PBEsol+U relaxation (20 atoms, 36 k-points, spin-polarised, 8 steps): 17 s on 16 vCPUs (AMD EPYC).", "Our DFT code, PBEsol+U single point with band energies, 3 runs (20 atoms, 180 k-points, spin-polarised): from 16 s (bands at 13 k-points) to 44 s (bands at 96 k-points) on 16 vCPUs (AMD EPYC), summing to 77 s.", "Our DFT code, PBEsol+U DFPT permittivity and Born charges with their ground state (20 atoms, 36 k-points, further k-points of its own for the field's response, spin-polarised): 31 s on 16 vCPUs (AMD EPYC).", "phonopy, phonon spectrum and thermal properties from given force constants (20 atoms): 5 s on 4 vCPUs (AMD EPYC).", "phonopy, phonon density of states from given force constants (20 atoms): 3 s on 4 vCPUs (AMD EPYC).", "Together these used 18 vCPU-hours."]}}